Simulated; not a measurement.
{"formula": "MgGeP2", "space_group": "P-4m2", "property": "band gap", "method": {"name": "HSE06, without phonons or spin–orbit coupling, but for the values that name the coupling", "program": "dft", "known_error": "In our tests on 150 semiconductors to which it gave 1 to 4 eV, HSE06 missed the measured gap by 0.3 eV on average, and was up to about 1 eV too narrow in ionic ones."}, "notes": ["HSE06's band edges were sought on its k-mesh, at points where the ground state's bands lie at or near their edges, and where its own levels pointed to a narrower gap. So a place that symmetry doesn't fix is usually taken from those bands, and is only rough.", "Coordinates of k are in the reciprocal axes of the conventional cell."], "structure": {"cell": {"a": 3.85, "c": 5.927}, "sites": [["Mg", "1a", 0, 0, 0], ["Ge", "1c", 0.5, 0.5, 0.5], ["P", "2g", 0, 0.5, 0.2693]], "relaxed_in": "r²SCAN", "starting_structure": "a calculated one from the Materials Project"}, "values": {"band_gap_eV": 1.03, "gap_type": "indirect, but nearly direct", "valence_top_at": "near k = (0.14, 0, 0)", "conduction_bottom_at": "R", "least_direct_gap_eV": 1.05, "least_direct_gap_at": "Γ", "band_gap_with_spin_orbit_eV": 1.02}, "measured": ["Measured on MgGeP2 (sphalerite, F-43m): band gap 2.0 eV."], "ground_state": {"method": "r²SCAN", "program": "dft", "energy_above_hull_meV_per_atom": 72, "band_gap_eV": 0.57, "magnetic_order": "none"}, "notes_on_the_results": {"notes": ["The gap with spin–orbit coupling is HSE06's, less the 0.01 eV that the coupling takes from the gap in r²SCAN on this structure.", "The remaining notes are on the crystal's structure and ground state.", "Another structure of this formula, one from the Materials Project in space group I-42d, lies 68 meV per atom below the crystal."]}, "run_times": {"this_property": ["HSE06 single point with band energies (4 atoms, 245 k-points, bands at 6 k-points): 14 s on 16 vCPUs (AMD EPYC).", "r²SCAN+SOC single point with band energies (4 atoms, 150 k-points, with a search for the band edges over many further k-points): 8 s on 16 vCPUs (AMD EPYC).", "Together these used 5.9 vCPU-minutes.", "Of these, the runs added for a study of the band edges with spin–orbit coupling (methods run: r²SCAN+SOC) used 2.1 vCPU-minutes.", "A calculation may also rest on runs that weren't added for it."]}}